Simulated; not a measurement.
{"formula": "ZrRhIn2", "space_group": "Cmcm", "property": "electric field gradients and quadrupole couplings", "method": {"name": "r²SCAN", "program": "dft", "known_error": "In our tests on 74 crystals, 83 quadrupole couplings of various elements lay typically 10% from the measured ones, and within 25% four times in five, though small ones can be far off."}, "notes": ["The gradients are for atoms at rest. Vzz is the tensor's principal value of largest size. A coupling is the size of eQVzz/h, for the isotope's tabulated quadrupole moment Q (Stone, IAEA, INDC(NDS)-0833, 2021).", "Spin–orbit coupling is left out, which can move the gradients at and beside In. In our tests it moved some heavy elements' by next to nothing, and Bi's in Bi₂Se₃ by over half."], "caution": "Some of these results are doubtful; see the notes after them.", "values": {"sites": {"Zr": {"Vzz_1e21_V_per_m2": 10.1, "asymmetry": 0.13, "isotope": "91Zr", "quadrupole_coupling_size_MHz": 42.9, "highest_NQR_line_MHz": 12.8}, "Rh": {"Vzz_1e21_V_per_m2": 6.21, "asymmetry": 0.16}, "In": {"Vzz_1e21_V_per_m2": -10.4, "asymmetry": 0.07, "Vzz_axis": "at 49° to its shortest bond (to Rh)", "isotope": "115In", "quadrupole_coupling_size_MHz": 195, "highest_NQR_line_MHz": 32.5}}}, "structure": {"cell": {"a": 3.618, "b": 10.498, "c": 8.456}, "sites": [["Zr", "4c", 0, 0.0633, 0.25], ["Rh", "4c", 0, 0.7511, 0.25], ["In", "8f", 0, 0.3639, 0.0477]], "relaxed_in": "r²SCAN", "starting_structure": "a calculated one from the Alexandria database"}, "ground_state": {"method": "r²SCAN", "program": "dft", "energy_above_hull_meV_per_atom": 76, "magnetic_order": "none"}, "notes_on_the_results": {"notes": ["Among the atoms of In, Vzz lies along 2 different directions.", "By Löwdin's projections, In's p orbital along the axis of Vzz holds 0.85 electrons, and the two across it 0.71 each on average. These counts move charge from anions to cations, so they compare only between sites with like neighbours, and to about 0.03 electron. In our tests an imbalance of under 0.2 electron followed the gradient poorly.", "At Zr and Rh, a coarser mesh of k-points may change the gradient by up to a quarter, or by 0.04 × 10²¹ V/m² where it is small."]}, "run_times": {"this_property": ["r²SCAN single point with electric field gradients, 2 runs (8 atoms): 9 s (1,176 k-points) and 18 s (2,520 k-points) on 16 vCPUs.", "r²SCAN single point (8 atoms, 576 k-points): 37 s on 4 vCPUs (Intel Xeon).", "Together these used 9.7 vCPU-minutes."]}}